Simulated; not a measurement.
{"formula": "HfMoO4", "space_group": "C2/m", "property": "quasiparticle band gap", "method": {"name": "G₀W₀ from r²SCAN, without phonons or spin–orbit coupling, but for the values that name the coupling", "program": "VASP 6.6.1", "known_error": "We have no test on such magnets, and in our tests on 16 magnetic insulators of 3d metals, G₀W₀ from r²SCAN missed the measured gap, mostly an optical one, by 0.35 eV on average and by 1.1 at worst, and was usually too narrow."}, "notes": ["The d orbitals of Mo are filled as in the ground state, but neither r²SCAN nor G₀W₀ has a U.", "Whether the gap is direct is judged in the zone of the magnetic cell, which is twice as large as the crystal's primitive cell and folds its bands.", "VASP gives the quasiparticle levels, in the ground state's magnetic order, and our own scripts extrapolate them in k-points and basis and interpolate them between k-points.", "The remaining notes are on the crystal's structure and ground state.", "The gap in r²SCAN+U may be too narrow, but a U on Mo or W can also open a gap in a crystal that is really a metal.", "r²SCAN+U can choose the wrong magnetic order, or give one to a crystal that really has none.", "With a U, an order of the d orbitals can distort a crystal far more than it really does."], "caution": "Some of these results are doubtful; see the notes after them.", "values": {"band_gap_eV": 1.05, "gap_type": "indirect, but nearly direct", "least_direct_gap_eV": 1.08, "numerical_error_eV": 0.08, "band_gap_with_spin_orbit_eV": 1.03, "band_gap_in_r²SCAN_eV": 0.42, "quasiparticle_weight_at_valence_top": 0.69, "quasiparticle_weight_at_conduction_bottom": 0.7}, "structure": {"cell": {"a": 6.747, "b": 6.711, "c": 3.216, "beta": 91.38}, "sites": [["Hf", "2a", 0, 0, 0], ["Mo", "2d", 0, 0.5, 0.5], ["O", "4h", 0, 0.1975, 0.5], ["O", "4i", 0.3098, 0, 0.0119]], "relaxed_in": "r²SCAN+U (U = 2.7 eV on Mo)", "starting_structure": "a calculated one from the Alexandria database"}, "ground_state": {"method": "r²SCAN+U", "program": "our DFT code", "energy_above_hull_meV_per_atom": 56, "band_gap_eV": 1.55, "band_gap_with_spin_orbit_eV": 1.54, "magnetic_order": "antiferromagnetic"}, "notes_on_the_results": {"notes": ["Other k-points, in another valley or along a flat band, lie so near an edge in energy that whether the gap is direct is too close to tell.", "By their charge within the atoms' spheres, at the nearest k-points that were calculated, the states at the top are 58% Mo d and 22% O p, and those at the bottom 62% Mo d and 11% O p. In these runs r²SCAN's own gap is 0.42 eV. The electrons' permittivity ε∞, in the RPA on r²SCAN's orbitals, is 8.1 on the finest mesh, and 6.4 on the one before. The quasiparticles' weights Z are 0.69 at the top and 0.70 at the bottom.", "Convergence: meshes of 4 and 16 k-points, with the screening and the empty bands cut off at 100 eV, put the two edge states 1.05 eV apart. Extrapolating the mesh changes that by −0.01 eV, and extrapolating the basis by +0.02 eV. These steps are numerical, and only their sum is G₀W₀'s gap. The basis's effect was found on a coarse mesh, with cutoffs of up to 380 eV, and carried to these states by a fit on their orbitals. The gap's numerical error is about ±0.08 eV, mostly from the basis.", "With spin–orbit coupling and the spins along c, the gap is 1.03 eV. The shifts are those of like states in self-consistent r²SCAN+U, at the edges' k-points and others near them in energy. That run has a U of 4 eV, starts from the collinear filling of the d orbitals, and tries no other.", "The remaining notes are on the crystal's structure and ground state.", "The crystal's relaxation began in space group Cmmm with 6 atoms in the primitive cell, and didn't keep that symmetry.", "A U works against bonds between atoms of Mo or W, and favours moments in their place. In this crystal, atoms of Mo or W have moments, and their polyhedra share edges or faces. Not all such neighbours really bond. But if these do, their moments, their couplings and the gap may be false, and a form with shorter bonds may be more stable. An oxide may also seem much more stable than it is: of 36 with such moments, the U lowered the energy above the hull in 28, and by over 100 meV per atom in 11."]}, "run_times": {"this_property": ["Our DFT code, r²SCAN+U single point with band energies (12 atoms, 256 k-points, bands at 3 k-points, spin-polarised): 15 s on 16 vCPUs (AMD EPYC)."]}}